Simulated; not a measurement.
{"formula": "K2NHS2O6", "space_group": "C2/c", "property": "phonon spectrum", "method": {"name": "harmonic phonons by finite displacements in r²SCAN", "program": "Our DFT code for the forces and phonopy 4.13 for the interpolation, with our own scripts for the force constants and sums", "known_error": "In our tests of r²SCAN, 11 of 136 crystals with a measured structure had an imaginary mode, and in 7 crystals whose lowest mode was at 20i to 73i cm⁻¹, VASP's lay within 9 cm⁻¹ of it."}, "notes": ["The force constants are from frozen waves at 6 distinct wavevectors, on a superlattice that is at least 14 Å across.", "The LO–TO splitting is from Born charges and ε∞ found by perturbation theory in our DFT code with r²SCAN.", "The optical frequencies at Γ are without the shift of the longitudinal modes.", "The zone's boundary is listed only where a wave doubles the cell.", "The dispersion's lines are in the reciprocal axes of the conventional cell, and run from Γ up to the wave that doubles the primitive cell. A point with * is interpolated, which is least sure for the lowest branches, and can make a real mode imaginary. At ζ = 0 the longitudinal modes have their shift for that direction.", "A negative frequency is an imaginary one.", "Wavevectors q are in the reciprocal axes of the conventional cell.", "The remaining notes are on the crystal's structure and ground state.", "A real form can lie above another if it is made at high pressure or temperature. DFT can also misrank two forms, as r²SCAN puts rutile above anatase, and hcp Co above bcc.", "The gap in r²SCAN is typically 20 to 30% too narrow, by our tests."], "caution": "Some of these results are doubtful; see the notes after them.", "structure": {"cell": {"a": 12.408, "b": 7.608, "c": 7.069, "beta": 89.83}, "sites": [["K", "8f", 0.1568, 0.1355, 0.3615], ["N", "4e", 0, 0.5797, 0.25], ["H", "4e", 0, 0.4467, 0.25], ["S", "8f", 0.0996, 0.3245, 0.8674], ["O", "8f", 0.0536, 0.2351, 0.032], ["O", "8f", 0.1481, 0.1983, 0.7369], ["O", "8f", 0.1694, 0.4714, 0.9136]], "relaxed_in": "r²SCAN", "starting_structure": "a measured one from the Crystallography Open Database"}, "values": {"has_imaginary_modes": true, "most_imaginary_frequency_cm-1": -401, "most_imaginary_at": "Γ", "highest_frequency_cm-1": 3556, "optical_frequencies_at_gamma_cm-1": [-401, -379, 68, 73, 76, 77, 88, 100, 102, 102, 104, 105, 105, 117, 117, 125, 125, 127, 133, 148, 152, 154, 154, 158, 166, 171, 172, 200, 204, 319, 320, 321, 324, 332, 334, 453, 455, 526, 533, 543, 544, 553, 556, 577, 583, 593, 598, 657, 661, 822, 831, 871, 873, 1021, 1022, 1086, 1087, 1197, 1198, 1208, 1208, 1228, 1234, 1252, 1254, 1364, 1371, 3543, 3550], "highest_longitudinal_frequency_at_gamma_cm-1": 3556, "frequencies_at_zone_boundary_cm-1": {"q = (1/2, 1/2, 0)": [-399, -378, 43, 49, 53, 63, 71, 75, 87, 89, 92, 99, 100, 106, 106, 108, 112, 117, 122, 130, 135, 139, 150, 152, 154, 158, 164, 170, 174, 176, 195, 210, 318, 320, 321, 324, 331, 334, 451, 458, 528, 535, 542, 544, 554, 557, 583, 587, 595, 596, 659, 661, 824, 832, 875, 882, 1023, 1023, 1087, 1089, 1196, 1200, 1206, 1208, 1225, 1229, 1267, 1291, 1366, 1373, 3543, 3553], "q = (1, 0, 0)": [-396, -379, 32, 43, 57, 68, 76, 77, 89, 92, 94, 100, 104, 105, 106, 108, 114, 117, 128, 128, 130, 132, 139, 146, 160, 162, 163, 167, 171, 172, 200, 202, 316, 320, 325, 326, 329, 334, 449, 459, 528, 533, 541, 542, 556, 557, 579, 587, 589, 616, 658, 664, 824, 832, 868, 903, 1023, 1031, 1086, 1086, 1197, 1205, 1208, 1215, 1221, 1224, 1264, 1285, 1361, 1370, 3543, 3550], "q = (1/2, 1/2, 1/2)": [-375, -366, 51, 63, 63, 66, 71, 76, 81, 85, 87, 87, 96, 108, 110, 113, 118, 121, 124, 126, 141, 144, 145, 151, 152, 154, 166, 168, 172, 177, 200, 205, 318, 321, 322, 323, 331, 335, 455, 457, 531, 533, 541, 542, 556, 559, 578, 584, 589, 605, 657, 663, 826, 827, 871, 886, 1022, 1025, 1086, 1087, 1191, 1194, 1213, 1218, 1222, 1238, 1259, 1292, 1365, 1372, 3546, 3547], "q = (1, 0, 1/2)": [-374, -374, 57, 57, 68, 68, 78, 78, 87, 87, 94, 94, 100, 100, 107, 107, 120, 120, 123, 123, 136, 136, 150, 150, 154, 154, 158, 158, 171, 171, 202, 202, 319, 319, 323, 323, 332, 332, 455, 455, 533, 533, 540, 540, 558, 558, 585, 585, 594, 594, 662, 662, 827, 827, 883, 883, 1026, 1026, 1087, 1087, 1190, 1190, 1215, 1215, 1238, 1238, 1271, 1271, 1364, 1364, 3546, 3546], "q = (0, 0, 1/2)": [-363, -363, 45, 45, 62, 62, 84, 84, 88, 88, 90, 90, 96, 96, 106, 106, 120, 120, 121, 121, 136, 136, 142, 142, 157, 157, 164, 164, 184, 184, 202, 202, 321, 321, 322, 322, 333, 333, 457, 457, 531, 531, 543, 543, 556, 556, 582, 582, 600, 600, 659, 659, 827, 827, 878, 878, 1024, 1024, 1086, 1086, 1197, 1197, 1226, 1226, 1243, 1243, 1253, 1253, 1370, 1370, 3546, 3546]}, "dispersion_cm-1": {"(ζ, 0, 0)": {"ζ = 0": [-394, -379, 0, 0, 0, 68, 73, 76, 77, 89, 100, 102, 102, 104, 105, 105, 117, 117, 125, 127, 128, 148, 152, 153, 154, 157, 158, 166, 171, 187, 200, 204, 319, 320, 321, 324, 332, 334, 453, 455, 526, 533, 544, 544, 553, 557, 583, 591, 598, 613, 657, 661, 822, 831, 873, 903, 1022, 1030, 1086, 1087, 1197, 1208, 1208, 1220, 1228, 1237, 1252, 1254, 1364, 1379, 3543, 3550], "ζ = 1/2*": [-395, -379, 29, 31, 56, 59, 71, 75, 85, 88, 97, 99, 101, 104, 107, 111, 113, 113, 126, 128, 129, 143, 146, 148, 157, 157, 165, 166, 170, 181, 200, 203, 318, 320, 324, 324, 331, 334, 451, 457, 527, 533, 543, 543, 555, 556, 582, 590, 591, 614, 659, 661, 823, 831, 871, 903, 1022, 1030, 1087, 1087, 1200, 1201, 1214, 1215, 1223, 1227, 1260, 1271, 1362, 1374, 3543, 3550], "ζ = 1": [-396, -379, 32, 43, 57, 68, 76, 77, 89, 92, 94, 100, 104, 105, 106, 108, 114, 117, 128, 128, 130, 132, 139, 146, 160, 162, 163, 167, 171, 172, 200, 202, 316, 320, 325, 326, 329, 334, 449, 459, 528, 533, 541, 542, 556, 557, 579, 587, 589, 616, 658, 664, 824, 832, 868, 903, 1023, 1031, 1086, 1086, 1197, 1205, 1208, 1215, 1221, 1224, 1264, 1285, 1361, 1370, 3543, 3550]}, "(0, ζ, 0)": {"ζ = 0": [-401, -379, 0, 0, 0, 73, 76, 77, 82, 88, 100, 102, 102, 105, 105, 107, 117, 117, 125, 127, 129, 133, 148, 153, 154, 154, 166, 171, 172, 193, 200, 204, 319, 320, 321, 324, 332, 334, 453, 455, 526, 541, 543, 544, 553, 558, 577, 583, 593, 598, 658, 661, 825, 831, 871, 873, 1021, 1022, 1087, 1091, 1197, 1198, 1208, 1209, 1228, 1234, 1252, 1306, 1364, 1371, 3543, 3556], "ζ = 1/2*": [-399, -378, 39, 44, 58, 70, 73, 76, 81, 87, 94, 99, 100, 102, 110, 111, 116, 116, 122, 127, 135, 137, 150, 155, 155, 160, 163, 167, 175, 176, 195, 210, 317, 320, 321, 325, 330, 334, 450, 458, 528, 537, 541, 543, 554, 558, 578, 583, 593, 604, 657, 663, 824, 832, 871, 883, 1022, 1024, 1087, 1089, 1195, 1202, 1205, 1207, 1221, 1238, 1257, 1300, 1364, 1372, 3543, 3553], "ζ = 1": [-396, -379, 32, 43, 57, 68, 76, 77, 89, 92, 94, 100, 104, 105, 106, 108, 114, 117, 128, 128, 130, 132, 139, 146, 160, 162, 163, 167, 171, 172, 200, 202, 316, 320, 325, 326, 329, 334, 449, 459, 528, 533, 541, 542, 556, 557, 579, 587, 589, 616, 658, 664, 824, 832, 868, 903, 1023, 1031, 1086, 1086, 1197, 1205, 1208, 1215, 1221, 1224, 1264, 1285, 1361, 1370, 3543, 3550]}, "(0, 0, ζ)": {"ζ = 0": [-379, -349, 0, 0, 0, 68, 73, 76, 77, 88, 100, 102, 103, 104, 105, 105, 117, 117, 125, 127, 127, 144, 148, 152, 154, 158, 159, 166, 171, 200, 204, 204, 319, 320, 321, 324, 332, 334, 455, 459, 526, 533, 544, 544, 553, 557, 581, 583, 598, 605, 657, 661, 822, 831, 873, 883, 1022, 1026, 1086, 1087, 1197, 1208, 1208, 1228, 1232, 1252, 1254, 1257, 1364, 1375, 3543, 3550], "ζ = 1/4*": [-374, -353, 27, 28, 55, 69, 69, 78, 84, 87, 92, 96, 97, 103, 106, 108, 117, 120, 122, 125, 132, 142, 143, 148, 156, 158, 162, 167, 172, 196, 203, 203, 320, 321, 321, 323, 333, 334, 456, 458, 528, 533, 543, 543, 554, 557, 581, 583, 598, 603, 658, 660, 823, 830, 874, 881, 1022, 1025, 1086, 1087, 1197, 1200, 1218, 1230, 1233, 1250, 1253, 1255, 1366, 1373, 3544, 3548], "ζ = 1/2": [-363, -363, 45, 45, 62, 62, 84, 84, 88, 88, 90, 90, 96, 96, 106, 106, 120, 120, 121, 121, 136, 136, 142, 142, 157, 157, 164, 164, 184, 184, 202, 202, 321, 321, 322, 322, 333, 333, 457, 457, 531, 531, 543, 543, 556, 556, 582, 582, 600, 600, 659, 659, 827, 827, 878, 878, 1024, 1024, 1086, 1086, 1197, 1197, 1226, 1226, 1243, 1243, 1253, 1253, 1370, 1370, 3546, 3546]}}, "density_of_states": {"bin_width_cm-1": 200, "percent_of_modes": [40, 10, 16, 4, 6, 8, 12, 0, 0, 0, 0, 0, 0, 0, 0, 0, 0, 3], "percent_imaginary": 2.8}, "mean_frequency_cm-1": null, "zero_point_energy_meV_per_atom": null, "vibrational_entropy_J_per_K_mol_atoms": null, "isochoric_heat_capacity_J_per_K_mol_atoms": null}, "ground_state": {"method": "r²SCAN", "program": "our DFT code", "energy_above_hull_meV_per_atom": 55, "magnetic_order": "none"}, "notes_on_the_results": {"notes": ["There are imaginary modes at 6 of the 6 wavevectors that were calculated. The lowest calculated mode is 401i cm⁻¹ at Γ. It has 85% of its kinetic energy on H and 11% on N. H moves furthest. So the crystal would distort at 0 K, unless zero-point motion prevents it. Heat can make such a structure stable, which harmonic phonons can't show.", "The sums over the modes don't count as values, since they need every mode to be real. With every imaginary mode, which is 2.8% of all, taken as a real one of the same size, the sums over the zone give a mean frequency of 576 cm⁻¹, a zero-point energy of 107.1 meV per atom, and at 298 K an entropy of 20.3 and a heat capacity of 16.0 J/(K·mol of atoms). The lowest gap in the spectrum runs from 215 to 316 cm⁻¹.", "The remaining notes are on the crystal's structure and ground state.", "Another structure of this formula, one from the Materials Project in space group Cc, lies 7 meV per atom below the crystal."]}, "run_times": {"this_property": ["Our DFT code, r²SCAN single point (24 atoms, 48 k-points): 20 s on 4 vCPUs (AMD EPYC).", "Our DFT code, r²SCAN single point, 167 runs: from 8 s (24 atoms, 48 k-points) to 26 s (48 atoms, 24 k-points) on 16 vCPUs (AMD EPYC), summing to 49 min.", "Our DFT code, r²SCAN DFPT permittivity and Born charges with their ground state (24 atoms, 30 k-points, further k-points of its own for the field's response): 16 s on 16 vCPUs (AMD EPYC).", "phonopy, phonon spectrum and thermal properties from given force constants (24 atoms): 7 s on 4 vCPUs (AMD EPYC).", "phonopy, phonon density of states from given force constants (24 atoms): 3 s on 4 vCPUs (AMD EPYC).", "phonopy, phonon dispersion from given force constants (24 atoms): 2 s on 4 vCPUs (AMD EPYC).", "Together these used 13 vCPU-hours."]}}